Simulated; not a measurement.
{"formula": "Tl3Hg2Cl7", "space_group": "I4/mmm", "property": "spin–orbit splittings at the band edges", "method": {"name": "r²SCAN with spin–orbit coupling", "program": "dft", "known_error": "In our tests on 11 semiconductors with no atom heavier than tellurium, r²SCAN's split-off energies were typically 5% under the measured ones (in Carrier and Wei, arXiv:cond-mat/0403409), while its gaps are usually too narrow, and its spin splittings have had only one test against measurement (Sakano et al., arXiv:1205.3005)."}, "notes": ["The bands, and so the gap, were made self-consistent with spin–orbit coupling, with no atom moved.", "The crystal has an inversion, which with time reversal keeps every level twofold, so no band's spins are split.", "Coordinates of k are in the reciprocal axes of the conventional cell.", "The remaining notes are on the crystal's structure and ground state.", "Without spin–orbit coupling, the gap in r²SCAN+rVV10 of a halide of Tl or Pb is typically about 10% too narrow."], "caution": "Some of these results are doubtful; see the notes after them.", "values": {"r²SCAN_gap_without_the_coupling_eV": 0.98, "r²SCAN_gap_with_the_coupling_eV": 0.93, "valence_top_at": "zone-boundary point k = (0.5, 0.5, 0.5)", "conduction_bottom_at": "near k = (0, 0, 0.33)", "valence_spin_splitting_meV": 0, "valence_spin_splitting_coefficient_α_eV_Å": 0, "conduction_spin_splitting_meV": 0, "conduction_spin_splitting_coefficient_α_eV_Å": 0}, "structure": {"cell": {"a": 5.254, "c": 25.407}, "sites": [["Tl", "2a", 0, 0, 0], ["Tl", "4e", 0, 0, 0.1761], ["Hg", "4e", 0, 0, 0.3959], ["Cl", "2b", 0, 0, 0.5], ["Cl", "4e", 0, 0, 0.296], ["Cl", "8g", 0, 0.5, 0.095]], "relaxed_in": "r²SCAN+rVV10", "starting_structure": "a calculated one from the Alexandria database"}, "ground_state": {"method": "r²SCAN+rVV10", "program": "dft", "energy_above_hull_meV_per_atom": 59, "magnetic_order": "none"}, "notes_on_the_results": {"notes": ["Without the coupling, the valence edge at the zone-boundary point k = (0.5, 0.5, 0.5) has three levels within 115 meV. With it, the second pair of levels there lies 95 meV lower than the first, and the third 105 meV lower. The closest fit to one threefold level has a split-off energy of under 1 meV. That doesn't count as a value, since the fit misses one of the levels by 7.1 meV.", "Without the coupling, the conduction edge isn't a threefold level that lies clear of the other bands, so it gets no split-off energy."]}, "run_times": {"this_property": ["r²SCAN single point, 2 runs (12 atoms): 15 s (25 k-points) and 24 s (100 k-points) on 4 vCPUs (Intel Xeon).", "r²SCAN single point with band energies (12 atoms, 72 k-points, bands at 58 k-points): 11 s on 16 vCPUs (Intel Xeon).", "r²SCAN single point with band energies, 2 runs (12 atoms, 72 k-points): 22 s (bands at 6 k-points) and 31 s (bands at 16 k-points) on 4 vCPUs (Intel Xeon).", "r²SCAN+SOC single point with band energies (12 atoms, 75 k-points, with a search for the band edges over many further k-points): 23 s on 16 vCPUs (Intel Xeon).", "Together these used 15 vCPU-minutes."]}}